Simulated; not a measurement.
{"formula": "Ca4LaTe5", "space_group": "I4/mmm", "property": "optical response and colour of a metal", "method": {"name": "r²SCAN+rVV10", "program": "dft", "known_error": "In our tests on 21 metals, its reflectance near 633 nm missed the measured one by 4 percentage points in the median, but by 19 to 28 in copper, TiN and AuAl₂, and in an earlier test by 38 in VN."}, "notes": ["The spectrum is that of independent particles, without local fields or spin–orbit coupling. The free electrons' damping isn't calculated, but taken as 0.1 eV. The transitions between bands are smeared by 0.1 eV, and their lifetimes, which would smooth peaks and dips, are left out.", "A reflectance is a flat surface's at normal incidence, and the colour is that of its mirror reflection in daylight. They and ε are means over polarisations. The film is free-standing and has that mean ε, and the sunlight is AM1.5G. The sphere is far smaller than the wavelength, and a value for a range is a mean over photon energy.", "r²SCAN+rVV10 misplaces the f levels of La, so the transitions from or to them are unreliable.", "The lowest plasmon is taken as the first energy at which ε₁ rises through zero with an ε₂ under 2, or under 5 if that zero is sharp. The strongest peak of energy loss can lie far higher."], "values": {"unscreened_plasma_energy_of_free_electrons_eV": 2.18, "least_unscreened_plasma_energy_over_polarisations_eV": 0.71, "polarisation_of_plasmon_and_onset": "across c", "lowest_plasmon_eV": 0.99, "interband_onset_eV": 1.42, "width_of_clear_window_above_plasmon_eV": 0.43, "reflectance_percent": {"450 nm": 25, "550 nm": 19, "633 nm": 16, "650 nm": 15}, "permittivity_at_633_nm": {"ε1": 5.3, "ε2": 0.7}, "interband_ε2": {"0.5 eV": 0.18, "0.75 eV": 10, "1 eV": 2.2, "1.25 eV": 0.99, "1.5 eV": 1.4, "2 eV": 0.63, "3 eV": 3.1, "5 eV": 8.7}, "colour_CIELAB": {"L*": 50, "a*": 1, "b*": -11, "C*": 11}, "sunlight_absorbed_by_an_opaque_piece_percent": 76, "daylight_through_a_10_nm_film_percent": 86, "width_of_hyperbolic_range_eV": 0.38, "absorption_of_a_small_sphere_in_water_um2_per_um3": {"400 to 700 nm": 2.3, "700 to 1350 nm": 5.5}, "mean_interband_ε2_from_800_to_2500_nm": 3.1}, "structure": {"cell": {"a": 4.503, "c": 31.903}, "sites": [["Ca", "4e", 0, 0, 0.2009], ["Ca", "4e", 0, 0, 0.3993], ["La", "2a", 0, 0, 0], ["Te", "2b", 0, 0, 0.5], ["Te", "4e", 0, 0, 0.1017], ["Te", "4e", 0, 0, 0.3001]], "relaxed_in": "r²SCAN+rVV10", "starting_structure": "a calculated one from the Alexandria database"}, "ground_state": {"method": "r²SCAN+rVV10", "program": "dft", "energy_above_hull_meV_per_atom": 18, "magnetic_order": "none"}, "notes_on_the_results": {"notes": ["The free electrons' plasma energy is 2.18 eV (2.6 across c and 0.7 along c). The plasmon is given for light polarised across c, where the crystal conducts best. With the transitions between bands, the lowest plasmon lies at 0.99 eV, where that polarisation's ε₁ rises through zero and ε₂, with the free electrons' part, is 0.86. By axis, the lowest plasmons are: 0.99 eV across c and none under 8 eV (a zero at 0.16 eV is too damped) along c.", "Up to 8 eV, the mean ε₂ of the transitions between bands has local peaks of 10 at 0.8 eV, 1.5 at 1.5 eV, 9.6 at 5.6 eV and 8.3 at 6.8 eV. For light polarised across c, the ε₂ of the transitions between bands first reaches 1 at 1.42 eV. It stays under 1 from the plasmon up to 1.42 eV, which is a clear window of 0.43 eV.", "At 633 nm, depending on the polarisation, it reflects 15% across c and 17% along c, a contrast of 2 points.", "Between 0.5 and 5 eV, a small sphere of it in water absorbs with its most prominent peak at 0.82 eV, where its cross-section for each volume is 43 μm² per μm³ and ε is −3.3 + 1.4i. The sphere's plasmon needs ε₁ near −3.5 and a small ε₂.", "From 0.3 eV, the lowest energy that is looked at, to 0.68 eV the crystal is hyperbolic: ε₁ is negative for one polarisation and positive for another, and in both larger in size than ε₂. The loss matters least at 0.57 eV, where ε is −14 + 3.6i across c and 25 + 3.8i along c. Its upper end is set by the positive ε₁, and just beyond it ε is 24 + 26i along c."]}, "run_times": {"this_property": ["r²SCAN+rVV10 single point with independent-particle optics (10 atoms, 200 k-points, 119 empty bands, k·p interpolation between the k-points): 65 min on 4 vCPUs (AMD EPYC)."]}}